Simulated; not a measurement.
{"formula": "Cu2HgGeSeS3", "space_group": "Cm", "property": "point defect", "of": {"defect": "Hg vacancy"}, "method": {"name": "r²SCAN supercell at one k-point, searched from several starting structures in PBEsol, corrected for its size, and set against HSE06's band edges", "program": "VASP 6.6.1, with our DFT code for the band edges and the permittivity, and pydefect 0.10.1 for the correction"}, "notes": ["Charges from +2 to −2 were calculated, in a supercell of 48 atoms whose images lie 10.3 Å apart. There, at one mean-value k-point, away from Γ, VASP relaxed 26 defect structures with PBEsol, and then, with r²SCAN, the best at each charge that the defect held. A relaxation stops, often at its first step in the second functional, once it is predicted to gain under 4 meV more in the first or 8 meV in the second, and that gain is counted. One that runs out of steps may have up to 50 meV left. The size correction (after Kumagai and Oba) uses a static permittivity of 12.9 to 16.3 by axis, from our DFT code's perturbation theory with r²SCAN. That functional gives this crystal a direct gap of only 0.24 eV, so the permittivity is a rough one, from a coarse k-mesh that avoids the points of high symmetry.", "At a charge of 0 or above, the vacancy's holes can bond the anions around it in many ways. So further starting structures brought those anions together, or moved one towards the empty site. The most promising new structures, if any, were also relaxed in r²SCAN, and count where it finds them clearly lower. A still lower one isn't ruled out.", "The remaining notes are on the crystal's structure and ground state.", "r²SCAN puts Cu's and Ag's filled d levels too high, so such a compound's gap is typically 0.6 to 1.1 eV too narrow, and can close."], "values": {"host_band_gap_eV": 0.94, "stable_charges": [0, -1, -2], "transition_levels": [{"charges": "0/-1", "above_valence_band_eV": 0.14, "below_conduction_band_eV": 0.8}, {"charges": "-1/-2", "above_valence_band_eV": 0.17, "below_conduction_band_eV": 0.77, "kind": "shallow acceptor"}], "formation_energy_with_fermi_level_at_valence_band_top_eV": {"0": 1.81, "-1": 1.95, "-2": 2.12}, "formation_energy_with_fermi_level_in_mid_gap_eV": 1.18, "growth_for_these_energies": {"favours_the_defect": "most", "chemical_potentials_from_elements_at_0_K_eV": {"Hg": -0.01}, "in_equilibrium_with": ["the phases into which the crystal would decompose, in its place", "elemental Ge", "solid HgSe from the Materials Project", "solid Hg₂GeSe₄ from the Materials Project"]}, "opposite_growth": {"chemical_potentials_from_elements_at_0_K_eV": {"Hg": 0.0}, "in_equilibrium_with": ["the phases into which the crystal would decompose, in its place", "elemental Hg"], "adds_to_formation_energy_eV": 0.01}}, "structure": {"cell": {"a": 7.894, "b": 7.877, "c": 6.596, "beta": 126.21}, "sites": [["Cu", "4b", 0, 0.2351, 0], ["Hg", "2a", 0.4911, 0, 0.4839], ["Ge", "2a", 0.9815, 0, 0.4806], ["Se", "2a", 0.3548, 0, 0.7649], ["S", "2a", 0.8938, 0, 0.7505], ["S", "4b", 0.3546, 0.2751, 0.2156]], "relaxed_in": "r²SCAN", "starting_structure": "a calculated one from the Open Quantum Materials Database"}, "ground_state": {"method": "r²SCAN", "program": "our DFT code", "energy_above_hull_meV_per_atom": 24, "magnetic_order": "none"}, "notes_on_the_results": {"notes": ["Aligned by the mean electrostatic potential, HSE06's valence-band top lies 0.58 eV below r²SCAN's, and its conduction-band bottom 0.12 eV above r²SCAN's, whose gap is 0.24 eV with the supercell's settings. These values leave out spin–orbit coupling, which hardly changes the ground state's gap. Unless it is said below, a deep level stays put while those edges move, so its depth changes by that edge's shift.", "The level (−1/−2) is shallow: no deeper state of its hole was found by a search that began in PBEsol, and a hydrogen-like model with a calculated band mass of 0.68 free-electron masses binds it by roughly 0.17 eV.", "At a charge of −2, its 3 nearest S (at first 2.57 to 2.60 Å away) move about 0.15 Å inwards, and its nearest Se (at first 2.64 Å away) moves about 0.3 Å inwards. At a charge of 0, its 3 nearest S (at first 2.57 to 2.60 Å away) move by 0.2 to 0.6 Å inwards, and its nearest Se (at first 2.64 Å away) moves about 0.7 Å inwards, and one S and one Se have formed a bond of 2.34 Å.", "These energies put the crystal 24 meV per atom above its competing phases of other formulas, which is within the functional's error, so it is taken as level with them, which narrows the chemical potentials' range or fixes them."], "on_the_method": {"known_error": "This sort of defect wasn't checked systematically, but donors' levels deeper than 0.1 eV were 0.4 eV from measured ones on average, and anion vacancies' 0.6 eV; formation energies were 0.5 eV off for Schottky and Frenkel pairs, nearly all in halides, and a like calculation of neutral oxygen vacancies was 0.8 eV off."}}, "run_times": {"this_property": ["Our DFT code, r²SCAN single point (8 atoms, 60 k-points): 10 s on 4 vCPUs (AMD EPYC).", "Our DFT code, HSE06 single point with band energies, 2 runs (8 atoms, 100 k-points): 84 s (bands at 3 k-points) and 1.8 min (bands at 5 k-points) on 16 vCPUs (AMD EPYC).", "Our DFT code, HSE06 single point (8 atoms, 100 k-points): 56 s on 16 vCPUs (AMD EPYC).", "Our DFT code, r²SCAN single point with band energies (8 atoms, 128 k-points, bands at 4 k-points): 15 s on 4 vCPUs (AMD EPYC).", "Our DFT code, r²SCAN DFPT permittivity and Born charges with their ground state (8 atoms, 60 k-points): 2.8 min on 16 vCPUs (AMD EPYC).", "Our DFT code, r²SCAN DFPT Γ-point phonons with their ground state (8 atoms, 60 k-points): 13 min on 16 vCPUs (AMD EPYC).", "pydefect, finite-size charge corrections, 17 runs: 2 to 3 s each on 4 vCPUs, summing to 35 s.", "Its runs, timed or not, include those on the perfect crystal, and any on an element, but not those behind its hull of competing phases."]}}